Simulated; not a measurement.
{"formula": "BaTm2NiO5", "space_group": "Pnma", "property": "magnetic ordering temperature, exchange couplings and magnons", "method": {"name": "r²SCAN+U (U = 2.4 eV on Ni) fit to collinear orders' energies, with a classical Monte Carlo", "program": "Our DFT code and UppASD 6.0.2", "known_error": "On oxides and fluorides with a U it was mostly too low, and came within a quarter of the measured ordering temperature for 7 of 9 in our first test but only 1 of 11 in a second, where it gave 0.1 to 2 times the measured one, and it was far too high for a ferromagnetic iodide."}, "notes": ["These values belong to the calculated collinear order, which may well not be the real one, and another order would have others.", "The couplings are from the energies of collinear orders, with the relaxed crystal held. 15 runs were made, in cells of up to 72 atoms. The k-meshes have 12 to 24 points.", "The model leaves out anisotropy, which can hold a collinear order against a small gain.", "The Curie–Weiss temperature is much rougher than an ordering temperature, and can have the wrong sign where couplings compete.", "A coupling's neighbours are the number of such pairs that an atom of its first site has, on average.", "With the same couplings, quantum spins S would have mean-field and Curie–Weiss temperatures (S + 1)/S times as large as these classical ones.", "With a U the couplings and magnons may still be too strong. Classical spins order too low, which can hide that in the temperature.", "The remaining notes are on the crystal's structure and ground state.", "Tm is calculated as trivalent, with its 4f electrons held in the core, so their moment and levels are left out. Its PAW file is pslibrary's, regenerated with an added f projector that was set by agreement with VASP.", "Tm's empty 4f level may really lie below the conduction band, and narrow the gap.", "In our tests on oxides of divalent Mn or Ni, the gap in r²SCAN with a U was mostly too narrow, by up to 1.8 eV.", "r²SCAN+U can choose the wrong magnetic order, or give one to a crystal that really has none."], "caution": "Some of these results are doubtful; see the notes after them.", "structure": {"cell": {"a": 12.132, "b": 5.626, "c": 6.92}, "sites": [["Ba", "4c", 0.096, 0.25, 0.078], ["Tm", "4c", 0.208, 0.25, 0.6242], ["Tm", "4c", 0.4259, 0.25, 0.9011], ["Ni", "4c", 0.343, 0.25, 0.3051], ["O", "4c", 0.3955, 0.25, 0.5774], ["O", "8d", 0.0648, 0.5026, 0.6685], ["O", "8d", 0.2251, 0.5004, 0.3658]], "relaxed_in": "r²SCAN+U (U = 2.4 eV on Ni)", "starting_structure": "a measured one from the Crystallography Open Database"}, "values": {"neel_temperature_without_4f_moments_K": null, "mean_field_temperature_without_4f_moments_K": null, "curie_weiss_temperature_without_4f_moments_K": -7.2, "model_keeps_the_order": false, "magnon_bandwidth_meV": null, "mean_spins_with_what_they_induce_μB": {"Ni": 2.0}, "chief_couplings": [{"pair": "Ni–Ni", "distance_Å": 5.0, "neighbours": 4, "spins": "parallel", "J_meV": 0.13}, {"pair": "Ni–Ni", "distance_Å": 5.45, "neighbours": 2, "spins": "opposed", "J_meV": -0.14}, {"pair": "Ni–Ni", "distance_Å": 5.63, "neighbours": 2, "spins": "parallel", "J_meV": -0.37}, {"pair": "Ni–Ni", "distance_Å": 6.11, "neighbours": 2, "spins": "opposed", "J_meV": 0.03}, {"pair": "Ni–Ni", "distance_Å": 6.34, "neighbours": 2, "spins": "opposed", "J_meV": 0.01}, {"pair": "Ni–Ni", "distance_Å": 8.31, "neighbours": 4, "spins": "opposed", "J_meV": -0.36}]}, "ground_state": {"method": "r²SCAN+U", "program": "our DFT code", "energy_above_hull_meV_per_atom": 0, "magnetic_order_without_4f_moments": "antiferromagnetic"}, "notes_on_the_results": {"notes": ["They are fitted to E = −Σ J e·e over pairs of unit vectors, so a positive J favours parallel spins. There are 7 couplings, out to 8.3 Å, which take in those of longer bonds. Of the couplings, 1 is too small to tell from none, and taken as none. The fit misses the energies by 0.01 meV per spin, where those energies span 2.3 meV per spin. The 4f spins of Tm are left out, since those electrons are held in the core. So these results are for the other spins alone. In the real crystal the 4f spins couple to those, which can change the order, its temperature and its magnons, most where the other spins' own couplings are weak. One of the orders lies 0.42 meV per spin below the calculated order.", "All of one atom's couplings add up to: Ni +1.41 meV. In such a sum each counts as positive where it favours this order. In the model, parallel spins lie 1.6 meV per spin above this order, with the structure held.", "Cooled in UppASD, the model ends in a spiral or canted state, 0.42 meV per spin below this order. That gain is 37.3% of the cooled state's energy. In that state the Ni–Ni pairs at 5.00 Å that are parallel in this order have a mean cosine of 0.00, and the Ni–Ni pairs at 5.63 Å that are parallel in this order have a mean cosine of −1.00.", "In a classical Monte Carlo (UppASD) the cooled state orders at 1.7 K, against 8.7 K in mean field. Since that state isn't the collinear order that was calculated, neither of its temperatures is given as a value. In two directions or three the order has next to no stiffness against a slow twist, since its couplings are weak there, or cancel. The Monte Carlo's figure then rests on what little holds the order together, and on the shape of the sample that was simulated, so it isn't given as a value. Whether and where the real crystal orders would also depend on quantum fluctuations and on the anisotropy, which is left out."]}, "run_times": {"this_property": ["Our DFT code, r²SCAN+U single point, 15 runs (spin-polarised): from 10 s (36 atoms, 24 k-points) to 49 s (72 atoms, 16 k-points) on 16 vCPUs (AMD EPYC), summing to 7.7 min.", "UppASD, classical Heisenberg Monte Carlo temperature scan with the model's ground state (4 spins and 32 couplings per cell, supercells of some thousands of spins): 41 s on 16 vCPUs (AMD EPYC).", "Together these used 2.2 vCPU-hours."]}}